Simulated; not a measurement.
{"formula": "Na2Cu2SnS4", "space_group": "C2/m", "property": "plasma frequency and Fermi velocity", "method": {"name": "r²SCAN", "program": "The DFT code and BoltzTraP2 26.3.1", "known_error": "In our tests on 28 metals, its plasma frequencies missed the measured ones by 13% in the median and were mostly too high, most of all in the magnets Fe and FeSn, at 1.7 and 2.6 times the measured."}, "notes": ["BoltzTraP2 interpolated the bands from 2684 irreducible k-points. The sums over the Fermi surface are at 300 K, without spin–orbit coupling. The plasma frequency is Drude's, unscreened. All electrons are taken to have one mean free path λ, which isn't calculated. Correlations that make electrons heavier are left out.", "The remaining notes are on the crystal's structure and ground state.", "r²SCAN puts Cu's and Ag's filled d levels too high, so such a compound's gap is typically 0.6 to 1.1 eV too narrow, and can close."], "caution": "Some of these results are doubtful; see the notes after them.", "values": {"plasma_frequency_eV": 0.43, "rms_fermi_velocity_1e5_m_per_s": 2.27, "resistivity_times_mean_free_path_1e-16_ohm_m2": 805, "lowest_plasma_frequency_eV": 0.31, "highest_plasma_frequency_eV": 0.48, "resistivity_times_mean_free_path_along_best_axis_1e-16_ohm_m2": 498, "resistivity_times_mean_free_path_along_worst_axis_1e-16_ohm_m2": null}, "structure": {"cell": {"a": 14.236, "b": 3.776, "c": 7.231, "beta": 116.93}, "sites": [["Na", "4i", 0.143, 0, 0.548], ["Cu", "4i", 0.3105, 0, 0.0296], ["Sn", "2a", 0, 0, 0], ["S", "4i", 0.2033, 0, 0.1915], ["S", "4i", 0.4893, 0, 0.2432]], "relaxed_in": "r²SCAN", "starting_structure": "a calculated one from the Alexandria database"}, "ground_state": {"method": "r²SCAN", "program": "dft", "energy_above_hull_meV_per_atom": 40, "magnetic_order": "none"}, "notes_on_the_results": {"notes": ["The plasma frequency is 0.48 eV along b, 0.47 at 2° from [10−1] and 0.31 at 22° from the normal to the ab plane, with a root mean square of 0.43. On their own k-mesh, these sums have 0.026 states per eV and atom at the Fermi level.", "The resistivity times λ is 498 × 10⁻¹⁶ Ω m² along b, 883 at 6° from [10−1] and 1700 at 26° from the normal to the ab plane, with a harmonic mean of 805. A product of over 999 isn't given as a value, since it is only rough, and the k-mesh's noise can make it far too low.", "In this method it has few carriers, whose number rests on a slight overlap of the bands, so these figures are only rough."]}, "run_times": {"this_property": ["r²SCAN single point with band energies, 8 runs (9 atoms, 288 k-points): from 12 s (bands at 352 k-points) to 44 s (bands at 1,342 k-points) on 16 vCPUs (Intel Xeon), summing to 3.1 min.", "BoltzTraP2, band interpolation and Boltzmann transport, 4 runs (9 atoms, 2 bands): from 2 s (128 irreducible k-points) to 36 s (2,684 irreducible k-points) on 4 vCPUs (AMD EPYC), summing to 46 s.", "Together these used 53 vCPU-minutes."]}}